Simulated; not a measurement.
{"formula": "Ag2B4O7", "space_group": "P-1", "property": "orbital make-up of the electronic states", "method": {"name": "r²SCAN, with Löwdin's projections of the states", "program": "our DFT code", "known_error": "In our tests on 61 crystals, our DFT code and VASP agreed within 0.05 eV on a centre and 1 point on a share nine times in ten, but another choice of orbitals often changes a share by 10 to 60% of itself, and typically moves a centre by 0.1 eV, or by 0.3 for an early metal's d and 0.7 for a metal's p."}, "notes": ["Our DFT code projects the states on free atoms' orbitals, made orthogonal by Löwdin's method, and our own script averages over energy, so counts and shares are approximate.", "A shell's centre is the mean energy of the middle 80% of its filled states, over all its element's atoms, and its marks are the means around their 10% and 90% points. Its count includes its share of the bonds, so a formally empty shell has one too.", "What a shell has below the lowest energy that is counted, as in the 2s bands of N, O and F, is left out, so its count can be short.", "Energies are from the valence-band top, and states are counted down to −12 eV. A shell may have gaps between its marks, so its centre is a mean and needn't be a level. Weight in a distant band can pull a mark far out, and the centre too.", "The shares of the highest filled and the lowest empty state are means over any states that are degenerate with them. Those within 0.3 eV can differ, since a flatter band nearby can outweigh that state.", "The remaining notes are on the crystal's structure and ground state.", "r²SCAN puts Cu's and Ag's filled d levels too high, so such a compound's gap is typically 0.8 to 1.5 eV too narrow, and can close."], "caution": "Some of these results are doubtful; see the notes after them.", "values": {"filled_shells": {"Ag 4d": {"electrons_per_atom": 9.9, "centre_eV": -1.48, "lower_mark_eV": -3.1, "upper_mark_eV": -0.5}, "B 2p": {"electrons_per_atom": 1.1, "centre_eV": -6.12, "lower_mark_eV": -8.5, "upper_mark_eV": -3.2}, "O 2p": {"electrons_per_atom": 4.9, "centre_eV": -4.11, "lower_mark_eV": -8.2, "upper_mark_eV": -1.1}}, "shares_within_0.3_eV_of_the_valence_band_top_percent": {"Ag 4d": 59, "O 2p": 38, "B 2p": 1, "the rest": 3}, "shares_within_0.3_eV_of_the_conduction_band_bottom_percent": {"O 2p": 11, "Ag 4d": 5, "B 2p": 1, "the rest": 84}, "shares_of_the_highest_filled_state_percent": {"Ag 4d": 63, "O 2p": 35, "B 2p": 1, "the rest": 2}, "shares_of_the_lowest_empty_state_percent": {"O 2p": 8, "Ag 4d": 5, "B 2p": 1, "the rest": 86}}, "structure": {"cell": {"a": 6.222, "b": 8.939, "c": 10.397, "alpha": 88.16, "beta": 74.96, "gamma": 78.23}, "sites": [["Ag", "2i", 0.0822, 0.1328, 0.0349], ["Ag", "2i", 0.1442, 0.5021, 0.0924], ["Ag", "2i", 0.2638, 0.9312, 0.4607], ["Ag", "2i", 0.3034, 0.617, 0.5299], ["B", "2i", 0.0136, 0.1395, 0.7383], ["B", "2i", 0.1183, 0.3047, 0.5521], ["B", "2i", 0.2841, 0.3043, 0.7475], ["B", "2i", 0.3223, 0.3018, 0.3207], ["B", "2i", 0.3578, 0.9176, 0.7288], ["B", "2i", 0.3944, 0.5508, 0.8094], ["B", "2i", 0.4028, 0.8378, 0.1554], ["B", "2i", 0.4881, 0.7685, 0.9074], ["O", "2i", 0.0394, 0.7759, 0.3793], ["O", "2i", 0.093, 0.2373, 0.8158], ["O", "2i", 0.1115, 0.345, 0.4238], ["O", "2i", 0.1808, 0.9139, 0.1793], ["O", "2i", 0.195, 0.007, 0.6782], ["O", "2i", 0.2635, 0.4437, 0.8239], ["O", "2i", 0.2749, 0.344, 0.6087], ["O", "2i", 0.2922, 0.2766, 0.191], ["O", "2i", 0.3349, 0.8985, 0.8621], ["O", "2i", 0.3688, 0.6368, 0.9216], ["O", "2i", 0.4617, 0.4255, 0.3109], ["O", "2i", 0.4574, 0.1614, 0.3637], ["O", "2i", 0.4646, 0.1974, 0.9702], ["O", "2i", 0.4945, 0.7997, 0.2618]], "relaxed_in": "r²SCAN", "starting_structure": "a calculated one from the Open Quantum Materials Database"}, "ground_state": {"method": "r²SCAN", "program": "our DFT code", "energy_above_hull_meV_per_atom": 10, "magnetic_order": "none"}, "notes_on_the_results": {"notes": ["The rest of the states lies in shells that aren't named, such as most elements' outer s, or in no orbital, as between the atoms. At the conduction-band bottom it is so large that the named shells are a poor description. Most metals' empty p shells aren't projected on, so their neighbours' counts and shares take in part of that weight."]}, "run_times": {"this_property": ["Our DFT code, r²SCAN single point with density of states (52 atoms, 45 k-points, 420-point k-mesh for the density of states): 4.2 min on 16 vCPUs (AMD EPYC)."]}}